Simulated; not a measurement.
{"formula": "CrMnAl", "space_group": "P3m1", "property": "magnetocrystalline anisotropy and orbital moments", "method": {"name": "r²SCAN with spin–orbit coupling, in the projected form, by second variation, summed by tetrahedra", "program": "dft", "known_error": "On 20 ferromagnetic metals in our tests, given their measured structures and orders, it had the measured easy direction for 16 and the anisotropy constant within a factor of two for 10, but another order can reverse its sign. r²SCAN has no unique form for spins that can tilt. On 60 random magnets with small cells, in the DFT code but with smearing, older PAW data and coarser k-meshes, the spin–orbit part in its multicollinear form, which we trust less, differed from the projected form's by a median of 21%, and had the other sign for 6. In the projected form, second variation came within 10% of self-consistent runs for 56 of the 58 of those that had both."}, "notes": ["In the calculated order, spins are opposed in all of the Cr–Mn pairs at 2.52 Å and in all of the Cr–Cr pairs at 2.67 Å. The real crystal's pattern can be another.", "The anisotropy is for 0 K, and includes the dipolar energy. We haven't tested the orbital moments against measurements.", "The remaining notes are on the crystal's structure and ground state.", "r²SCAN puts the magnetic metals Cr, Fe and Co too low in energy beside many of their compounds, so one that has been made can seem unstable, most of all where that element is among its competing phases.", "r²SCAN can give a metal moments that are too large, or that the real one lacks, and can choose the wrong order.", "r²SCAN's large moments on Cr or Mn made several metals' volumes over 5% too large in our tests."], "structure": {"cell": {"a": 4.285, "c": 2.665}, "sites": [["Cr", "1a", 0, 0, 0], ["Mn", "1b", "1/3", "2/3", 0.1858], ["Al", "1c", "2/3", "1/3", 0.5763]], "relaxed_in": "r²SCAN", "starting_structure": "a calculated one from the Alexandria database"}, "values": {"anisotropy_constant_MJ_per_m3": 0.06, "anisotropy_energy_meV_per_magnetic_atom": 0.0079, "easy_axis": "c", "direction_is_clear_of_the_k_point_error": true, "orbital_moments_μB": {"spins along c": {"Cr": -0.011, "Mn": 0.013}, "spins along a": {"Cr": -0.013, "Mn": 0.01}}}, "ground_state": {"method": "r²SCAN", "program": "dft", "energy_above_hull_meV_per_atom": 27, "magnetic_order": "antiferromagnetic"}, "notes_on_the_results": {"notes": ["Spin–orbit coupling is added to the collinear state by second variation. In r²SCAN the spin moments within atomic spheres are Cr ±2.89, Mn ±3.40 μB. The magnetic atoms are taken to be those of Cr and Mn.", "The easy axis is c. Spins at right angles to it, along a, cost 0.0079 meV per magnetic atom more, so K = 0.060 MJ/m³, to within about 0.005 from the k-points and how they are summed.", "In meV per magnetic atom, the energy along a less that along c is made of +0.0192 from spin–orbit coupling in second variation with smearing, +0.0012 from removing the smearing and −0.0125 from the dipolar fields between the atoms (without a sample's shape). Half the change in each element's spin–orbit energy is Cr +0.0110, Mn +0.0076, Al +0.0000. That splits what two elements cause together equally between them, and would add up to the first part if second order were exact.", "Orbital moments are means over a site's atoms, projected on orthogonalised (Löwdin) atomic orbitals, in second variation, and positive where parallel to the atom's spin.", "The dipolar part is summed over the spin density of the run without spin–orbit coupling. It leaves out each atom's field on itself, taking an atom to be all the points that lie nearest to it. With touching spheres as the atoms, it would be −0.0117 meV per magnetic atom, in place of −0.0125.", "In its projected form, r²SCAN sees the spin density only along the direction that is being tested, so a tilt of the spins away from that direction has no exchange field.", "The finest k-mesh has 4,200 points. The directions' energies are summed on it by tetrahedra, which have no smearing but converge more slowly with the k-mesh. The density, the spin and orbital moments and the elements' shares have a Gaussian smearing of 0.1 eV. The PAW data and the cutoff, of 528 eV, are the defaults of the DFT code."]}, "run_times": {"this_property": ["r²SCAN single point (6 atoms, 525 k-points, spin-polarised): 12 s on 4 vCPUs (Intel Xeon).", "NumPy and SciPy, dipolar sum over the spin density: 2 s on 4 vCPUs (Intel Xeon).", "r²SCAN single point with force-theorem magnetic anisotropy, continued from the converged state (6 atoms, 525 k-points, 4,200-point k-mesh for the non-self-consistent bands, spin-polarised): 2.5 min on 4 vCPUs (Intel Xeon).", "Together these used 11 vCPU-minutes."]}}